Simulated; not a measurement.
{"material": "amorphous SiO₂/largely crystalline HfO₂ with an oxide layer of 75% Nb and 25% Th", "family": "dipole layers between amorphous silica and largely crystalline hafnia", "design": {"dopant": "Nb", "codopant": "Th", "share": 25}, "added_cations_1e14_per_cm2": {"Nb": 5.44, "Th": 1.81}, "method": "Learned potentials made this structure. NEP89 quenched the two films, and PET-MAD relaxed them, and then, with every mass set to 25 u, melted the middle of the stack at 5000 K, held it at 3200 K for 4.5 ps, cooled it to 1400 K in 9 ps and then to 100 K, and relaxed it. r²SCAN at 500 eV (PAW, Γ point, dipole correction) then relaxed it for up to 12 steps, towards 0.12 eV/Å. Atoms tagged 0 stayed where the potentials put them, and those tagged 2 moved as one body. The undoped stacks' and crystalline oxides' values were calculated beforehand in the DFT code, with the same PAW files. A threshold shift is the vacuum step of a blank, which is the same stack with a layer of HfO₂, less this stack's.", "check_against_measurements": "This method missed its check: for six elements, differences between mean shifts were 0.32 V off, where 0.25 was allowed and predicting no change gives 0.44. That supports a large change's direction, and not its size. The other quantities are unchecked. No measured shift was compared for Nb. No measured shift was compared for Th.", "limits": "There is no silicon channel, gate metal or fixed charge, and the layer was put at the interface by hand. The potentials have no explicit long-range electrostatics. PET-MAD's energies favour large dipoles more than r²SCAN's do, so it probably exaggerates differences between layers. The slab's free faces can set its gap. The melt's height is fixed by an assumed volume for each oxide, which the added thickness mostly repeats.", "note": "This is one small glass. Its step scatters from glass to glass by 0.6 to 1.2 V, depending on the layer, so only the mean of many is a prediction. A state's shares are as the DFT code divides it among the atoms, and another division would give other shares.", "zero_of_the_shifts": "The blank only adds HfO₂ to HfO₂, which should shift nothing, yet its vacuum step lies 0.26 ± 0.05 V from that of the stack with no layer, for an unknown cause. So the zero of these shifts is unsure by about that much, and those from the blank were mostly more negative than the measured ones. This layer's mean shift is negative from the blank and positive from the stack with no layer, so the calculation doesn't show which way it moves a threshold.", "threshold_shift_of_all_cells_V": {"mean": -0.131, "standard_error": 0.058, "cells": 126, "mean_from_the_stack_with_no_layer": 0.15}, "r2SCAN": {"vacuum_step_hafnia_less_silica_eV": -1.463, "slab_gap_eV": 3.115, "highest_filled_state_shares": {"O": 0.94, "Si": 0.0, "Hf": 0.05, "Nb": 0.01, "Th": 0.0}, "lowest_empty_state_shares": {"O": 0.33, "Si": 0.0, "Hf": 0.05, "Nb": 0.61, "Th": 0.01}, "threshold_shift_V": 0.547, "largest_force_left_eV_per_angstrom": 0.111, "dopants": {"Nb": {"effective_coordination_number": 4.78, "oxygen_bond_angstrom": 1.922, "share_of_its_oxygens_on_Si": 0.3, "share_of_its_oxygens_on_Hf": 0.59}, "Th": {"effective_coordination_number": 5.7, "oxygen_bond_angstrom": 2.335, "share_of_its_oxygens_on_Si": 0.31, "share_of_its_oxygens_on_Hf": 0.46}}, "Si_O_Si_bridges": 42, "oxygens_on_one_Si": 12, "O_O_bonds": 0}, "structure_from_the_learned_potentials": {"cell_angstrom": [10.5, 10.5, 30.0], "elements": "O O O O O O O O O O Si O O Si O Si O Si Si Si O O Si O Si Si O O O O O O O O O Si Si Si Si O O O O Si Si Si Si O O O O O O Si O Si Si Si O Si Si O O O Si O O O O O O O O O Hf O O Hf O O O O Hf Hf O Hf Hf O O O O O O O Hf Hf Hf O O O Hf O O O O Hf O O O O O Hf Hf O O O O Hf O O O Hf Hf O O Hf Hf O O O Hf O Hf O O Hf Hf O Hf O Hf O O O O Nb O O O O O O Nb Th O O Nb O Nb O O Th O O Nb O Nb O O O O", "tags": "111111010110011001101100110001111110100000001100101011010100010101000000212212122222111121121111122112211112221212222211212122112222211111212211111111111111111111111111111", "positions_angstrom": [[2.781, 2.141, 14.292], [8.064, 10.336, 19.304], [9.181, 9.833, 10.732], [1.044, 0.537, 10.262], [10.495, 4.065, 13.521], [0.055, 2.896, 11.147], [4.453, 9.65, 6.852], [2.454, 10.47, 12.947], [8.537, 1.467, 6.403], [8.448, 7.302, 10.333], [3.128, 5.647, 11.819], [7.376, 3.233, 5.09], [0.946, 4.693, 7.092], [3.517, 2.742, 15.611], [5.952, 0.17, 10.741], [6.876, 3.673, 9.014], [5.668, 2.308, 6.615], [5.728, 0.376, 12.347], [1.296, 2.145, 10.423], [7.638, 4.477, 6.131], [7.483, 4.761, 10.037], [6.978, 2.127, 9.482], [7.037, 1.801, 5.875], [3.736, 7.984, 8.911], [3.027, 1.466, 12.831], [10.278, 10.256, 9.624], [4.227, 7.091, 6.504], [0.634, 2.072, 6.684], [2.06, 8.692, 6.985], [9.064, 10.177, 14.298], [4.154, 4.708, 12.704], [3.811, 5.814, 10.342], [6.974, 0.721, 13.287], [2.501, 2.244, 11.503], [2.741, 2.488, 17.005], [10.15, 5.696, 7.116], [8.822, 8.421, 11.416], [1.544, 3.213, 7.421], [5.978, 0.838, 9.262], [6.539, 0.26, 5.498], [0.088, 8.867, 8.818], [5.784, 6.479, 8.481], [7.687, 3.846, 7.629], [4.573, 2.698, 7.741], [5.988, 8.048, 12.316], [4.737, 6.939, 9.65], [0.469, 8.68, 7.236], [9.09, 5.178, 5.99], [5.609, 7.636, 10.82], [5.279, 3.87, 8.656], [5.133, 9.378, 12.782], [10.352, 9.984, 6.46], [7.437, 0.54, 16.083], [8.015, 0.917, 14.522], [9.738, 0.863, 8.59], [0.236, 4.301, 11.954], [5.798, 6.813, 6.873], [8.787, 5.745, 10.044], [4.536, 1.378, 8.697], [9.944, 0.983, 6.99], [3.575, 8.362, 7.322], [7.534, 8.544, 12.407], [6.461, 5.6, 6.044], [9.989, 8.072, 12.512], [6.073, 9.755, 6.715], [4.633, 1.489, 12.618], [9.519, 5.755, 8.609], [6.605, 8.215, 6.563], [3.15, 3.108, 7.08], [6.627, 10.364, 8.131], [1.504, 2.949, 9.009], [10.481, 7.232, 6.718], [4.59, 1.33, 23.092], [2.438, 8.243, 21.121], [1.088, 8.052, 24.482], [1.085, 9.305, 22.899], [8.21, 7.888, 18.799], [6.336, 5.467, 23.382], [2.843, 3.075, 20.541], [1.09, 6.58, 23.094], [6.336, 4.092, 24.852], [8.084, 9.307, 22.899], [9.837, 5.469, 23.382], [4.589, 2.8, 24.484], [0.693, 8.521, 15.168], [3.841, 4.715, 19.717], [3.938, 9.46, 17.627], [2.95, 5.85, 21.295], [8.087, 6.583, 23.092], [0.046, 5.106, 20.948], [6.326, 1.098, 21.16], [1.09, 4.054, 22.902], [6.45, 8.206, 20.844], [4.294, 0.49, 18.866], [2.555, 5.702, 16.838], [1.153, 6.673, 20.462], [1.16, 9.902, 20.795], [2.839, 1.652, 24.91], [2.837, 4.093, 24.86], [0.539, 3.341, 18.683], [0.729, 3.218, 20.59], [9.832, 1.654, 24.909], [2.839, 6.904, 24.91], [7.702, 2.448, 18.823], [9.987, 7.684, 21.168], [6.242, 7.297, 18.944], [10.448, 6.956, 17.404], [6.337, 9.344, 24.857], [8.088, 1.335, 23.083], [4.587, 6.582, 23.09], [2.925, 0.316, 21.328], [9.835, 0.218, 23.383], [4.358, 1.579, 20.443], [6.336, 6.901, 24.909], [9.837, 6.903, 24.908], [4.593, 9.306, 22.897], [4.584, 4.055, 22.901], [2.837, 0.218, 23.382], [4.296, 5.052, 17.755], [5.352, 5.968, 20.373], [1.086, 1.33, 23.099], [4.325, 7.685, 21.172], [4.589, 8.051, 24.482], [9.662, 10.394, 21.27], [2.838, 9.344, 24.851], [8.087, 2.802, 24.478], [1.123, 1.685, 17.742], [0.995, 1.065, 19.709], [8.087, 4.059, 22.896], [6.342, 1.65, 24.906], [8.086, 8.052, 24.483], [9.836, 4.095, 24.853], [6.34, 0.215, 23.381], [4.302, 8.028, 19.17], [2.515, 7.82, 17.117], [8.672, 6.367, 16.783], [8.449, 8.75, 20.752], [5.774, 6.948, 13.44], [1.087, 2.803, 24.486], [8.542, 2.409, 14.567], [2.838, 5.465, 23.386], [9.832, 9.345, 24.854], [0.859, 8.572, 19.267], [2.107, 5.691, 18.887], [5.06, 2.387, 15.906], [8.035, 1.519, 20.31], [6.948, 5.833, 17.767], [9.844, 10.001, 17.351], [5.162, 3.174, 19.409], [0.894, 4.763, 16.054], [9.144, 6.531, 14.798], [1.999, 10.264, 17.409], [10.036, 3.629, 15.336], [2.998, 8.728, 14.161], [9.405, 2.497, 21.044], [6.091, 8.998, 17.68], [9.539, 8.317, 14.351], [6.164, 4.843, 15.238], [0.766, 8.688, 17.387], [8.208, 8.33, 16.091], [8.661, 4.351, 16.485], [6.27, 3.624, 17.27], [1.691, 4.945, 11.656], [4.162, 9.681, 15.692], [7.862, 9.732, 17.364], [3.762, 6.749, 15.357], [4.78, 5.526, 14.323], [3.022, 7.054, 12.618], [0.105, 2.043, 16.073], [9.664, 5.315, 11.311], [3.428, 4.363, 15.366]]}, "structure_after_r2SCAN": {"cell_angstrom": [10.5, 10.5, 30.0], "elements": "O O O O O O O O O O Si O O Si O Si O Si Si Si O O Si O Si Si O O O O O O O O O Si Si Si Si O O O O Si Si Si Si O O O O O O Si O Si Si Si O Si Si O O O Si O O O O O O O O O Hf O O Hf O O O O Hf Hf O Hf Hf O O O O O O O Hf Hf Hf O O O Hf O O O O Hf O O O O O Hf Hf O O O O Hf O O O Hf Hf O O Hf Hf O O O Hf O Hf O O Hf Hf O Hf O Hf O O O O Nb O O O O O O Nb Th O O Nb O Nb O O Th O O Nb O Nb O O O O", "tags": "111111010110011001101100110001111110100000001100101011010100010101000000212212122222111121121111122112211112221212222211212122112222211111212211111111111111111111111111111", "positions_angstrom": [[2.67, 1.984, 14.304], [7.841, 10.314, 19.143], [9.063, 9.86, 10.659], [0.988, 0.529, 10.279], [10.443, 4.063, 13.398], [-0.09, 2.93, 11.01], [4.453, 9.65, 6.852], [2.322, 10.366, 12.863], [8.537, 1.467, 6.403], [8.348, 7.335, 10.235], [3.068, 5.57, 11.686], [7.376, 3.233, 5.09], [0.946, 4.693, 7.092], [3.361, 2.675, 15.597], [5.918, 0.128, 10.712], [6.876, 3.673, 9.014], [5.668, 2.308, 6.615], [5.611, 0.325, 12.302], [1.2, 2.147, 10.409], [7.638, 4.477, 6.131], [7.459, 4.769, 10.033], [6.976, 2.125, 9.487], [7.037, 1.801, 5.875], [3.736, 7.984, 8.911], [2.878, 1.368, 12.817], [10.241, 10.247, 9.62], [4.227, 7.091, 6.504], [0.634, 2.072, 6.684], [2.06, 8.692, 6.985], [8.958, 10.247, 14.181], [4.089, 4.605, 12.544], [3.759, 5.761, 10.223], [6.834, 0.741, 13.231], [2.315, 2.251, 11.575], [2.504, 2.536, 16.96], [10.15, 5.696, 7.116], [8.742, 8.433, 11.329], [1.544, 3.213, 7.421], [5.978, 0.838, 9.262], [6.539, 0.26, 5.498], [0.088, 8.867, 8.818], [5.784, 6.479, 8.481], [7.687, 3.846, 7.629], [4.573, 2.698, 7.741], [5.939, 7.99, 12.318], [4.714, 6.911, 9.629], [0.469, 8.68, 7.236], [9.09, 5.178, 5.99], [5.569, 7.573, 10.822], [5.279, 3.87, 8.656], [5.069, 9.314, 12.75], [10.352, 9.984, 6.46], [7.337, 0.652, 15.98], [7.913, 0.988, 14.411], [9.738, 0.863, 8.59], [0.155, 4.314, 11.838], [5.798, 6.813, 6.873], [8.734, 5.78, 10.01], [4.536, 1.378, 8.697], [9.944, 0.983, 6.99], [3.575, 8.362, 7.322], [7.498, 8.498, 12.396], [6.461, 5.6, 6.044], [9.943, 8.103, 12.38], [6.073, 9.755, 6.715], [4.471, 1.395, 12.532], [9.519, 5.755, 8.609], [6.605, 8.215, 6.563], [3.15, 3.108, 7.08], [6.627, 10.364, 8.131], [1.504, 2.949, 9.009], [10.481, 7.232, 6.718], [4.385, 1.378, 22.865], [2.271, 8.252, 20.969], [0.882, 8.099, 24.254], [0.88, 9.353, 22.671], [8.043, 7.85, 18.619], [6.131, 5.514, 23.154], [2.651, 3.07, 20.306], [0.885, 6.627, 22.866], [6.131, 4.139, 24.624], [7.879, 9.355, 22.671], [9.632, 5.516, 23.154], [4.384, 2.847, 24.256], [0.534, 8.557, 15.01], [3.692, 4.7, 19.532], [3.809, 9.49, 17.436], [2.765, 5.855, 21.074], [7.882, 6.63, 22.864], [-0.15, 5.169, 20.698], [6.153, 1.051, 20.993], [0.885, 4.101, 22.674], [6.251, 8.22, 20.64], [4.176, 0.502, 18.689], [2.466, 5.682, 16.652], [1.005, 6.697, 20.214], [0.961, 9.889, 20.585], [2.634, 1.7, 24.682], [2.632, 4.14, 24.632], [0.248, 3.317, 18.467], [0.539, 3.266, 20.357], [9.627, 1.701, 24.681], [2.634, 6.951, 24.682], [7.617, 2.399, 18.748], [9.88, 7.815, 20.914], [6.062, 7.294, 18.738], [10.306, 6.996, 17.291], [6.132, 9.391, 24.63], [7.883, 1.382, 22.856], [4.382, 6.629, 22.863], [2.722, 0.334, 21.103], [9.63, 0.265, 23.155], [4.196, 1.586, 20.261], [6.131, 6.948, 24.681], [9.632, 6.95, 24.68], [4.388, 9.354, 22.669], [4.379, 4.102, 22.673], [2.632, 0.265, 23.154], [4.184, 5.002, 17.589], [5.183, 5.991, 20.181], [0.881, 1.377, 22.871], [4.15, 7.716, 20.957], [4.384, 8.099, 24.254], [9.412, 10.463, 21.034], [2.632, 9.392, 24.623], [7.882, 2.849, 24.25], [0.876, 1.643, 17.572], [0.772, 1.071, 19.538], [7.882, 4.107, 22.668], [6.137, 1.698, 24.679], [7.881, 8.099, 24.255], [9.631, 4.142, 24.626], [6.134, 0.262, 23.154], [4.12, 8.034, 18.944], [2.375, 7.839, 16.831], [8.526, 6.432, 16.666], [8.24, 8.754, 20.549], [5.741, 6.856, 13.403], [0.882, 2.85, 24.258], [8.388, 2.498, 14.422], [2.633, 5.512, 23.159], [9.627, 9.392, 24.626], [0.84, 8.59, 19.036], [1.968, 5.686, 18.673], [4.877, 2.294, 15.988], [7.933, 1.491, 20.258], [6.755, 5.858, 17.538], [9.722, 10.067, 17.237], [5.057, 3.19, 19.32], [0.792, 4.814, 15.881], [8.991, 6.584, 14.673], [1.874, 10.283, 17.196], [9.912, 3.687, 15.196], [2.877, 8.623, 14.076], [9.275, 2.543, 20.954], [5.969, 8.999, 17.486], [9.378, 8.364, 14.193], [6.048, 4.61, 15.04], [0.638, 8.713, 17.153], [8.089, 8.406, 15.943], [8.569, 4.424, 16.384], [6.209, 3.596, 17.161], [1.619, 4.91, 11.496], [4.089, 9.66, 15.517], [7.718, 9.799, 17.221], [3.712, 6.663, 15.21], [4.695, 5.392, 14.176], [2.98, 6.958, 12.514], [-0.033, 2.077, 15.855], [9.609, 5.404, 11.29], [3.316, 4.274, 15.214]]}, "run_times": ["melt and quench of 2 cells with the learned potential PET-MAD, 64 runs (171 atoms): 2,318 to 5,538 s each on 4 vCPUs (AMD EPYC, Intel Xeon).", "r²SCAN relaxation, 128 runs (171 atoms): 137 to 704 s each on 16 vCPUs (AMD EPYC, Intel Xeon).", "HSE06 single point, 4 runs (171 atoms): 494 to 1,164 s each on 16 vCPUs (AMD EPYC, Intel Xeon)."]}